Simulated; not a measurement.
{"formula": "Tl6PbCl8", "space_group": "R-3", "property": "band gap", "method": {"name": "HSE06, without phonons or spin–orbit coupling, but for the values that name the coupling", "program": "dft", "known_error": "In our tests on ten halides of Tl or Pb, HSE06 without spin–orbit coupling missed the measured gap by 0.3 eV on average, either way."}, "notes": ["HSE06's band edges were sought on its k-mesh, at points where the ground state's bands lie at or near their edges, and where its own levels pointed to a narrower gap. So a place that symmetry doesn't fix is usually taken from those bands, and is only rough.", "The change that spin–orbit coupling makes to the gap is from HSE06 made self-consistent with it.", "In our tests on five halides of Tl or Pb, HSE06's gap with the coupling was 0.4 to 1.0 eV narrower than the measured one.", "Coordinates of k are in the reciprocal axes of the conventional cell."], "structure": {"cell": {"a": 9.352, "c": 18.593}, "sites": [["Tl", "18f", 0.0148, 0.4043, 0.92], ["Pb", "3a", 0, 0, 0], ["Cl", "6c", 0, 0, 0.33], ["Cl", "18f", 0.0018, 0.2545, 0.0866]], "relaxed_in": "r²SCAN+rVV10", "starting_structure": "a calculated one from the Alexandria database"}, "values": {"band_gap_eV": 4.06, "gap_type": "indirect", "valence_top_at": "near k = (0.41, 0.13, 0.26)", "conduction_bottom_at": "near k = (0.59, −0.37, 0.81)", "least_direct_gap_eV": 4.12, "least_direct_gap_at": "near k = (0.5, −0.23, 0.73)", "band_gap_with_spin_orbit_eV": 3.62, "least_direct_gap_with_spin_orbit_eV": 3.67}, "ground_state": {"method": "r²SCAN+rVV10", "program": "dft", "energy_above_hull_meV_per_atom": 42, "band_gap_eV": 3.56, "band_gap_with_spin_orbit_eV": 3.14, "magnetic_order": "none"}, "notes_on_the_results": {"notes": ["At their nearest, the two edges' k-points lie 0.19 Å⁻¹ apart."]}, "run_times": {"this_property": ["HSE06 single point with band energies, 2 runs (15 atoms): 34 s (16 k-points, bands at 6 k-points) and 37 s (9 k-points, bands at 4 k-points) on 16 vCPUs (Intel Xeon).", "HSE06+SOC single point with band energies (15 atoms, 9 k-points, bands at 4 k-points): 4.2 min on 32 vCPUs (Intel Xeon).", "Together these used 2.5 vCPU-hours."]}}